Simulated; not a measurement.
{"formula": "CeHf3O8", "space_group": "P-1", "property": "effective masses", "method": {"name": "r²SCAN without spin–orbit coupling or phonons, as the bare bands' conductivity masses, averaged over each edge's carriers at 300 K", "program": "The DFT code and BoltzTraP2 26.3.1"}, "notes": ["A carrier's mass is the harmonic mean over directions.", "The distance to the next band is the least at one k-point, among the states within 0.1 eV of the edge.", "A density-of-states mass gives the effective density of states at 300 K, and can lie under the conductivity mass where a band isn't parabolic.", "Values are capped at 50 mₑ. A heavier mass is only rough, and the interpolation's noise can make it far too light.", "Coordinates of k are in the reciprocal axes of the conventional cell.", "The remaining notes are on the crystal's structure and ground state.", "The gap in r²SCAN is typically 20 to 30% too narrow, by our tests."], "caution": "Some of these results are doubtful; see the notes after them.", "structure": {"cell": {"a": 5.239, "b": 5.429, "c": 10.404, "alpha": 89.47, "beta": 88.98, "gamma": 82.34}, "sites": [["Ce", "2i", 0.2369, 0.2131, 0.2633], ["Hf", "2i", 0.2225, 0.7101, 0.4822], ["Hf", "2i", 0.2289, 0.2222, 0.7698], ["Hf", "2i", 0.2333, 0.7095, 0.9865], ["O", "2i", 0.0119, 0.4838, 0.1216], ["O", "2i", 0.0455, 0.9601, 0.1212], ["O", "2i", 0.0505, 0.465, 0.6238], ["O", "2i", 0.065, 0.9808, 0.6203], ["O", "2i", 0.4281, 0.9067, 0.8629], ["O", "2i", 0.4434, 0.8539, 0.3464], ["O", "2i", 0.4483, 0.3687, 0.4094], ["O", "2i", 0.4683, 0.3985, 0.8906]], "relaxed_in": "r²SCAN", "starting_structure": "an ordered model of a disordered alloy, made by putting other elements into a structure from the Materials Project or the Crystallography Open Database and relaxing it with the learned potential PET-OMat"}, "values": {"electron_mass_mₑ": "over 50", "electron_masses_by_direction_mₑ": {"at 23° from b": "over 50", "at 25° from the normal to the bc plane": "over 50", "at 14° from c": "over 50"}, "electron_density_of_states_mass_mₑ": 39, "effective_density_of_conduction_states_at_300_K_per_cm3": 6.2e+21, "conduction_bottom_at": "near k = (0.44, −0.32, 0.19)", "distance_to_the_next_conduction_band_eV": 0.0, "hole_mass_mₑ": 3.9, "hole_masses_by_direction_mₑ": {"at 8° from b": 2.1, "at 8° from the normal to the bc plane": 4.9, "at 8° from the normal to the ab plane": 12}, "hole_density_of_states_mass_mₑ": 6.8, "effective_density_of_valence_states_at_300_K_per_cm3": 4.5e+20, "valence_top_at": "near k = (0.36, −0.14, 0)", "distance_to_the_next_valence_band_eV": 0.01}, "ground_state": {"method": "r²SCAN", "program": "dft", "energy_above_hull_meV_per_atom": 62, "magnetic_order": "none"}, "notes_on_the_results": {"notes": ["The conduction band comes within 0.02 eV of its bottom at a point near k = (0.36, −0.14, 0) too.", "Electrons, whose edge lies at a point near k = (0.44, −0.32, 0.19): 190 mₑ at 23° from b, 290 at 25° from the normal to the bc plane and 590 at 14° from c, with a harmonic mean of 290. Their band comes within 0.02 eV of that edge at a point near k = (0.36, −0.14, 0), where the gap counts as direct. Their density-of-states mass, with all bands and valleys, is 39.4 mₑ. At the edge's own wavevector, the next band lies 0.03 eV higher. Among the states within 0.1 eV of the edge, that vertical distance falls to zero.", "The conduction band may be cerium's 4f, which r²SCAN misplaces."], "on_the_method": {"known_error": "We have no test on bands as narrow as its electrons' and holes', whose masses depend strongly on the functional, and whose real carriers often hop as small polarons."}}, "run_times": {"this_property": ["r²SCAN single point with band energies, 5 runs (24 atoms, 40 k-points): from 28 s (bands at 98 k-points) to 59 s (bands at 305 k-points) on 16 vCPUs (AMD EPYC), summing to 3.8 min.", "r²SCAN single point with band energies (24 atoms, 40 k-points, bands at 2 k-points): 22 s on 4 vCPUs (AMD EPYC).", "BoltzTraP2, band interpolation and Boltzmann transport (24 atoms, 19 bands, 628 irreducible k-points): 10 s on 4 vCPUs (Intel Xeon).", "Together these used 63 vCPU-minutes."]}}